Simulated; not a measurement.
{"formula": "K2MgMo2O8·2H2O", "space_group": "P-1", "property": "spin–orbit splittings at the band edges", "method": {"name": "r²SCAN with spin–orbit coupling", "program": "dft", "known_error": "In our tests on 11 semiconductors with no atom heavier than tellurium, r²SCAN's split-off energies were typically 5% under the measured ones (in Carrier and Wei, arXiv:cond-mat/0403409), while its gaps are usually too narrow, and its spin splittings have had only one test against measurement (Sakano et al., arXiv:1205.3005)."}, "notes": ["The bands, and so the gap, were made self-consistent with spin–orbit coupling, with no atom moved.", "The crystal has an inversion, which with time reversal keeps every level twofold, so no band's spins are split.", "Coordinates of k are in the reciprocal axes of the conventional cell.", "The remaining notes are on the crystal's structure and ground state.", "In a wide-gap oxide of Ti, V, Nb, Ta, Mo or W, the gap in r²SCAN is typically 0 to 15% below the measured edge of absorption, by our tests."], "caution": "The crystal's structure or ground state is in some doubt; see the notes after the results.", "values": {"r²SCAN_gap_without_the_coupling_eV": 4.81, "r²SCAN_gap_with_the_coupling_eV": 4.81, "valence_top_at": "zone-boundary point k = (0, 0, 0.5)", "conduction_bottom_at": "Γ", "valence_spin_splitting_meV": 0, "valence_spin_splitting_coefficient_α_eV_Å": 0, "conduction_spin_splitting_meV": 0, "conduction_spin_splitting_coefficient_α_eV_Å": 0}, "structure": {"cell": {"a": 5.862, "b": 6.486, "c": 7.7, "alpha": 110.9, "beta": 96.28, "gamma": 109.25}, "sites": [["K", "2i", 0.3383, 0.7108, 0.2425], ["Mg", "1a", 0, 0, 0], ["Mo", "2i", 0.3281, 0.6634, 0.7619], ["O", "2i", 0.0515, 0.986, 0.2672], ["O", "2i", 0.1007, 0.7055, 0.8917], ["O", "2i", 0.2378, 0.3507, 0.6255], ["O", "2i", 0.3547, 0.8128, 0.613], ["O", "2i", 0.3783, 0.2318, 0.0722], ["H", "2i", 0.0745, 0.1317, 0.7041], ["H", "2i", 0.123, 0.1314, 0.389]], "relaxed_in": "r²SCAN", "starting_structure": "a calculated one from the Materials Project"}, "ground_state": {"method": "r²SCAN", "program": "dft", "energy_above_hull_meV_per_atom": 0, "magnetic_order": "none"}, "notes_on_the_results": {"notes": ["Without the coupling, neither edge is a threefold level that lies clear of the other bands, so no split-off energy is given.", "The remaining notes are on the crystal's structure and ground state.", "Learned potentials relaxed some other structures of this formula and put them higher, and DFT didn't calculate them, so one may still be lower."]}, "run_times": {"this_property": ["r²SCAN+SOC single point with band energies (19 atoms, 48 k-points, with a search for the band edges over many further k-points): 13 s on 16 vCPUs (AMD EPYC)."]}}